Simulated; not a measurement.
{"formula": "Sr3Pa2MgP6", "space_group": "C2/m", "property": "band gap", "method": {"name": "HSE06, without phonons or spin–orbit coupling, but for the values that name the coupling", "program": "dft", "known_error": "In our three tests on gaps that end in an empty f level, HSE06 without spin–orbit coupling lay 0 to 1.1 eV above the measured optical gap."}, "notes": ["The change that spin–orbit coupling makes to the gap is from HSE06 made self-consistent with it.", "Coordinates of k are in the reciprocal axes of the conventional cell.", "The remaining notes are on the crystal's structure and ground state.", "Few compounds of Pa have been made, so a missing competing phase is likelier than usual."], "values": {"band_gap_eV": 1.44, "gap_type": "indirect", "valence_top_at": "zone-boundary point k = (0.5, 0.5, 0)", "conduction_bottom_at": "zone-boundary point k = (0, 1, 0)", "least_direct_gap_eV": 1.5, "least_direct_gap_at": "zone-boundary point k = (0, 1, 0)", "band_gap_with_spin_orbit_eV": 1.42, "least_direct_gap_with_spin_orbit_eV": 1.47}, "structure": {"cell": {"a": 7.113, "b": 12.317, "c": 7.289, "beta": 108.88}, "sites": [["Sr", "2a", 0, 0, 0], ["Sr", "4g", 0, 0.3368, 0], ["Pa", "4h", 0, 0.1674, 0.5], ["Mg", "2d", 0, 0.5, 0.5], ["P", "4i", 0.2285, 0, 0.7147], ["P", "8j", 0.2437, 0.3282, 0.7155]], "relaxed_in": "r²SCAN+rVV10", "starting_structure": "a calculated one from the Alexandria database"}, "ground_state": {"method": "r²SCAN+rVV10", "program": "dft", "energy_above_hull_meV_per_atom": 46, "band_gap_eV": 1.18, "band_gap_with_spin_orbit_eV": 1.15, "magnetic_order": "none"}, "run_times": {"this_property": ["HSE06 single point with band energies, 2 runs (12 atoms): 56 s (18 k-points, bands at 2 k-points) and 5.0 min (63 k-points, bands at 8 k-points) on 16 vCPUs (Intel Xeon).", "HSE06+SOC single point with band energies (12 atoms, 18 k-points, bands at 2 k-points): 5.0 min on 16 vCPUs (AMD EPYC).", "Together these used 2.9 vCPU-hours."]}}